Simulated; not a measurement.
{"formula": "SnNbCl6", "space_group": "C2/m", "property": "magnetic ground state among collinear orders", "method": {"name": "r²SCAN+rVV10", "program": "dft", "known_error": "On insulators without a U in our tests, it told rightly whether a magnet has a net moment or is an antiferromagnet in 124 of 135, missed measured ordered moments by 0.4 μB on average, and gave an order to 9 of 22 that really have none. Its competing phases and elements may have used any of our builds. Put on one zero, their energies agreed within 0.13 meV per atom in nine of ten, but about one magnetic run in fifty ended in another state."}, "notes": ["The moments are spins alone, and a site's is that within a sphere whose radius is about 0.4 of its atom's shortest bond. That holds only a third to three quarters of a 4d or 5d ion's spin.", "The values with spin–orbit coupling rest on a further run, with no atom moved and the spins started along c. All the others leave it out.", "Without a U, the gap in r²SCAN+rVV10 of a compound with moments on an open d shell can be several times too narrow."], "caution": "Some of these results are doubtful; see the notes after them.", "structure": {"cell": {"a": 6.587, "b": 10.553, "c": 6.453, "beta": 105.63}, "sites": [["Sn", "2a", 0, 0, 0], ["Nb", "2d", 0, 0.5, 0.5], ["Cl", "4i", 0.2461, 0, 0.7087], ["Cl", "8j", 0.2027, 0.3386, 0.7354]], "relaxed_in": "r²SCAN+rVV10", "starting_structure": "a calculated one from the Alexandria database"}, "values": {"magnetic_order": "ferromagnetic", "kind_of_order_is_decided_in_this_method": false, "net_moment_μB_per_formula_unit": 1.0, "magnetisation_T": 0.054, "site_moments_μB": {"Nb": 0.64}, "with_spin_orbit": {"sizes_of_spin_moments_μB": {"Nb": 0.64}, "net_spin_moment_μB_per_formula_unit": 1.0}, "without_it_on_the_same_k_points": {"sizes_of_spin_moments_μB": {"Nb": 0.64}, "net_spin_moment_μB_per_formula_unit": 1.0}, "list_of_orders": [{"order": "spins opposed in half of the Nb–Nb pairs at 6.21 Å and all at 6.44 Å", "energy_meV_per_magnetic_atom": -7.5}, {"order": "spins opposed in half of the Nb–Nb pairs at 6.21 Å and none at 6.44 Å", "energy_meV_per_magnetic_atom": -0.6}, {"order": "parallel spins", "energy_meV_per_magnetic_atom": 0}, {"order": "spins opposed in all of the Nb–Nb pairs at 6.21 Å and all at 6.44 Å", "energy_meV_per_magnetic_atom": 2.1}]}, "ground_state": {"method": "r²SCAN+rVV10", "program": "dft", "energy_above_hull_meV_per_atom": 78}, "notes_on_the_results": {"notes": ["By their coarse meshes of k-points, the list's energies can be several meV off.", "The magnetic order is undecided, since an order that lay near or below parallel spins in rougher runs has no final run on this structure. The values are for the lowest that has one.", "This is the lowest state found from 11 collinear starts. The list's distances and energies, per Nb, are from rougher runs with fewer k-points, on the structure to which parallel spins first relaxed. With the two compared states relaxed and with the full k-points, the best other state lies 3.6 meV per Nb higher. The list leaves out further states, from +3.6 up.", "Parallel spins gain 14.4 meV per Nb by a distortion that changes the crystal's symmetry, to which an opposed order led.", "A distortion to a lower symmetry strains the crystal by up to 0.9% and shifts atoms by up to 0.01 Å, which is averaged out in the structure that is given. Before that averaging, Nb has 6 Cl (4 at 2.41 and 2 at 2.44 Å).", "Another order, which lay 0.6 meV per Nb below parallel spins in the rougher runs, has no final run on this state's structure. So their lead may be smaller."]}}